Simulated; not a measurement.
{"material": "amorphous Hf₃₆Sc₂₆Zr₂₃Al₁₅ oxide", "nominal_atomic_percent": {"Al": 5.37, "Hf": 12.88, "O": 64.22, "Sc": 9.3, "Zr": 8.23}, "how_its_cells_were_made": "The learned potential PET-MAD-S 1.6 cooled 6 melts of about 101 atoms (starting temperature 4100 to 4500 K) at 90 to 290 K/ps, with its pressure corrected to DFT's, to 45% of their starting temperature, and then to 300 K in a few ps. VASP, in r²SCAN+rVV10 without spin, then relaxed each glass's atoms and volume at 0 K. Springs kept the hot anions from pairing. So fast a quench leaves more disorder than a real glass has, and the composition may really crystallise or unmix.", "cell": "Number 3 of 6. One cell's values scatter about the glass's.", "atoms_in_the_cell": {"Al": 5, "Hf": 13, "O": 65, "Sc": 9, "Zr": 9}, "structure": {"method": "A learned potential's quench, last relaxed in r²SCAN+rVV10 by our DFT code.", "cubic_cell_side_angstrom": 10.617, "positions_angstrom": {"Al": [[5.78, 0.83, 3.16], [8.58, 0.29, 2.9], [9.49, 1.32, 6.28], [2.08, 7.95, 8.25], [2.35, 3.78, 5.6]], "Hf": [[6.28, 4.14, 9.54], [4.26, 7.43, 6.2], [8.47, 2.46, 0.72], [0.3, 6.02, 6.49], [6.78, 9.19, 0.78], [9.48, 8.93, 6.3], [1.9, 6.26, 3.32], [0.99, 0.4, 3.04], [0.07, 3.42, 8.58], [9.66, 7.29, 9.27], [4.43, 10.04, 8.89], [2.99, 2.14, 9.72], [6.75, 6.9, 3.82]], "O": [[7.99, 8.43, 4.92], [2.33, 6.52, 7.05], [5.67, 8.74, 7.18], [3.07, 0.64, 2.66], [7.61, 4.48, 0.45], [8.88, 3.57, 2.54], [2.71, 5.87, 1.53], [4.68, 6.68, 8.04], [8.4, 7.95, 7.68], [7.15, 4.83, 4.15], [2.98, 2.06, 5.56], [6.36, 7.57, 1.9], [6.79, 3.14, 7.79], [0.32, 7.97, 7.66], [2.61, 9.19, 9.46], [10.17, 5.44, 8.35], [6.82, 2.28, 10.14], [9.23, 5.0, 5.83], [5.23, 8.19, 10.22], [7.9, 7.6, 10.24], [10.55, 8.88, 10.06], [9.24, 2.25, 7.75], [3.09, 9.06, 6.99], [9.93, 1.09, 1.78], [4.22, 0.73, 10.31], [3.44, 8.29, 1.72], [0.27, 0.21, 6.48], [5.07, 5.88, 3.02], [0.4, 4.93, 2.39], [10.1, 3.62, 10.59], [0.8, 7.73, 2.51], [7.37, 1.47, 2.09], [8.43, 9.41, 1.96], [7.13, 5.58, 8.3], [10.43, 6.33, 0.29], [8.84, 0.84, 10.04], [2.03, 9.94, 4.46], [6.61, 10.04, 9.45], [5.72, 0.68, 7.38], [3.83, 4.39, 6.43], [1.92, 4.01, 9.27], [1.29, 10.1, 1.3], [5.37, 8.37, 4.57], [4.85, 5.33, 10.31], [10.46, 7.54, 5.17], [1.14, 5.11, 4.88], [7.28, 0.57, 4.19], [4.81, 0.18, 4.61], [3.26, 1.0, 7.92], [2.14, 6.7, 9.65], [5.5, 10.07, 2.12], [5.89, 6.11, 5.73], [9.15, 2.34, 4.9], [3.09, 4.26, 3.91], [8.29, 0.04, 6.71], [4.41, 3.32, 8.81], [2.62, 3.05, 0.92], [8.6, 6.63, 2.89], [1.01, 1.56, 9.39], [6.15, 3.11, 5.5], [1.15, 2.35, 3.56], [0.99, 3.64, 6.78], [3.07, 7.42, 4.46], [5.23, 2.57, 3.11], [9.92, 10.22, 3.98]], "Sc": [[10.34, 3.77, 4.02], [1.73, 8.16, 0.57], [6.4, 9.96, 5.64], [5.01, 4.51, 4.5], [4.74, 2.43, 6.91], [1.37, 4.87, 0.43], [9.67, 8.24, 3.33], [7.42, 2.82, 3.82], [3.37, 5.27, 8.46]], "Zr": [[0.05, 0.19, 10.52], [4.64, 6.69, 1.16], [6.49, 7.56, 8.63], [9.13, 5.38, 1.47], [2.28, 0.25, 6.25], [7.36, 4.66, 6.4], [7.4, 1.15, 8.49], [3.18, 2.59, 2.75], [3.82, 9.32, 3.44]]}}, "density": {"method": "The volume that VASP's r²SCAN+rVV10 gave after the learned potential's quench.", "known_error": "It was 4% from the measured density (root mean square) in 45 oxide glasses and dense films.", "g_per_cm3": 6.55}, "thermal_conductivity": {"method": "Calculated by the harmonic theory of Allen and Feldman, in r²SCAN+rVV10 without spin, by our plane-wave PAW DFT code. That relaxed the cell's atoms again at its volume, to 0.003 eV/Å, and found its force constants by perturbation theory, at 500 eV and Γ. They were interpolated to 4×4×4 wavevectors, with the long-ranged forces of the Born charges. A mode's diffusivity sums its couplings to the others by the heat flux, and we gave that sum's delta function a Gaussian's standard deviation of 1.2 meV, which is four spacings of the lower half of the modes. The modes have Bose–Einstein statistics, and the structure is frozen at every temperature. Anharmonicity, the long free paths of sound waves, any electrons' heat and a film's interfaces are left out.", "known_error": "It usually reads low, and it failed its check on films. For about 55 bulk oxide glasses at room temperature, it gave a median 0.8 of the measured value, and 0.65 to 1.1 for eight in ten. About a quarter of those were measured as diffusivities, which we multiplied by our own heat capacities. For 19 oxide and nitride films the median was 0.8 too, but that range was 0.5 to 1.6, and it predicted the changes between one laboratory's films no better than assuming none. In–Zn and In–Ga–Zn oxides read 0.45 to 0.75, and no oxide of Hf or Zr could be checked. Other temperatures are nearly unchecked, and the cold values can be much lower still, as Si₃N₄'s was at 100 K.", "at_300_k_w_per_m_k": 0.971, "along_x_y_and_z_at_300_k_w_per_m_k": [1.0, 0.965, 0.943], "by_temperature_w_per_m_k": {"100 K": 0.432, "150 K": 0.633, "200 K": 0.784, "250 K": 0.893, "300 K": 0.971, "400 K": 1.07, "500 K": 1.12, "600 K": 1.15}}, "dielectric_response": {"method": "Perturbation theory in r²SCAN+rVV10 by our DFT code, on a shifted 2×2×2 mesh, with the ions' part from the harmonic modes at Γ. One soft mode can dominate that part in a cell.", "known_error": "These weren't themselves checked against measurements. In 356 oxide cells both constants were a median 2% above those of a method in VASP, whose static constant erred by about 25% against measured oxides. That one was 1.6 to 1.8 times too high for five of nine films with much La or Zr, and only 0.4 to 0.6 of the four highest measured constants, those of Nb₂O₅, SrTa₂O₆, LaLuO₃ and a bismuth borate.", "electronic_dielectric_constant": 4.37, "static_dielectric_constant": 18.6, "mean_born_charges_e": {"Al": 2.97, "Hf": 5.0, "O": -2.46, "Sc": 3.86, "Zr": 5.02}}, "notes_on_the_results": {"remarks": ["1 of the 6 melts showed Bragg peaks at first, and ended amorphous only when cooled again, faster."]}, "run_times": ["r²SCAN+rVV10 relaxation, perturbation theory with a field and Allen–Feldman sums in our DFT code (101 atoms): 680 s on 16 vCPUs (AMD EPYC)."]}